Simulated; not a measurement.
{"formula": "Pr(SO4)(OH)", "space_group": "P2_1/c", "property": "electric field gradients and quadrupole couplings", "method": {"name": "r²SCAN", "program": "our DFT code", "known_error": "In our tests on 74 crystals, 83 quadrupole couplings of various elements lay typically 10% from the measured ones, and within 25% four times in five, though small ones can be far off."}, "notes": ["The gradients are for atoms at rest. Vzz is the tensor's principal value of largest size. A coupling is the size of eQVzz/h, for the isotope's tabulated quadrupole moment Q (Stone, IAEA, INDC(NDS)-0833, 2021). A site's number counts its element's sites in the structure's order.", "Our tests had no ²H. Where water or a CH₃, NH₃ or NH₄ group turns, a measured coupling is an average, and can be far smaller.", "Any hyperfine field from the 4f moments of Pr is left out.", "The remaining notes are on the crystal's structure and ground state.", "Pr is calculated as trivalent, with its 4f electrons held in the core, so their moment and levels are left out. Its PAW file is pslibrary's, regenerated with an added f projector that was set by agreement with VASP.", "Pr's filled 4f level can really lie above the anions' bands, and narrow the gap greatly.", "The gap in r²SCAN is usually too narrow, unless a real 4f level lies inside it."], "structure": {"cell": {"a": 4.52, "b": 12.578, "c": 7.091, "beta": 111.38}, "sites": [["Pr", "4e", 0.1636, 0.0653, 0.3017], ["H", "4e", 0.2096, 0.6542, 0.972], ["S", "4e", 0.4031, 0.1448, 0.8857], ["O", "4e", 0.198, 0.0688, 0.9482], ["O", "4e", 0.2254, 0.2438, 0.816], ["O", "4e", 0.2368, 0.586, 0.0402], ["O", "4e", 0.3055, 0.6653, 0.441], ["O", "4e", 0.4696, 0.0953, 0.7162]], "relaxed_in": "r²SCAN", "starting_structure": "a measured one from the Crystallography Open Database"}, "values": {"sites": {"Pr": {"Vzz_1e21_V_per_m2": null}, "H": {"Vzz_1e21_V_per_m2": 4.08, "asymmetry": 0.02, "isotope": "2H", "quadrupole_coupling_size_MHz": 0.282, "highest_NQR_line_MHz": 0.213}, "S": {"Vzz_1e21_V_per_m2": 1.63, "asymmetry": 0.52, "isotope": "33S", "quadrupole_coupling_size_MHz": 2.73, "highest_NQR_line_MHz": 1.43}, "O1": {"Vzz_1e21_V_per_m2": 13.7, "asymmetry": 0.28, "Vzz_axis": "towards a neighbouring S", "isotope": "17O", "quadrupole_coupling_size_MHz": 8.49, "highest_NQR_line_MHz": 2.51}, "O2": {"Vzz_1e21_V_per_m2": 13.5, "asymmetry": 0.01, "Vzz_axis": "towards a neighbouring S", "isotope": "17O", "quadrupole_coupling_size_MHz": 8.37, "highest_NQR_line_MHz": 2.51}, "O3": {"Vzz_1e21_V_per_m2": 11.4, "asymmetry": 0.16, "Vzz_axis": "towards a neighbouring H", "isotope": "17O", "quadrupole_coupling_size_MHz": 7.07, "highest_NQR_line_MHz": 2.11}, "O4": {"Vzz_1e21_V_per_m2": 13.2, "asymmetry": 0.06, "Vzz_axis": "towards a neighbouring S", "isotope": "17O", "quadrupole_coupling_size_MHz": 8.16, "highest_NQR_line_MHz": 2.45}, "O5": {"Vzz_1e21_V_per_m2": 13.6, "asymmetry": 0.17, "Vzz_axis": "towards a neighbouring S", "isotope": "17O", "quadrupole_coupling_size_MHz": 8.43, "highest_NQR_line_MHz": 2.51}}}, "ground_state": {"method": "r²SCAN", "program": "our DFT code", "energy_above_hull_meV_per_atom": 0, "magnetic_order_without_4f_moments": "none"}, "notes_on_the_results": {"notes": ["In 10²¹ V/m², Vzz comes out as +6.87 (asymmetry 0.73) at Pr. That isn't given as a value, since the 4f electrons are frozen as a round shell, which leaves out their own gradient.", "By Löwdin's projections, O1's p orbital along the axis of Vzz holds 1.44 electrons, and the two across it 1.79 each on average; O2's p orbital along the axis of Vzz holds 1.44 electrons, and the two across it 1.79 each on average; O5's p orbital along the axis of Vzz holds 1.44 electrons, and the two across it 1.79 each on average. These counts move charge from anions to cations, so they compare only between sites with like neighbours, and to about 0.03 electron. In our tests such counts followed large changes of a gradient, but not always those of about 10%."]}, "run_times": {"this_property": ["Our DFT code, r²SCAN single point with electric field gradients (32 atoms, 96 k-points): 13 s on 16 vCPUs (AMD EPYC).", "Our DFT code, r²SCAN single point (32 atoms, 96 k-points): 18 s on 16 vCPUs (AMD EPYC).", "Together these used 8.3 vCPU-minutes."]}}